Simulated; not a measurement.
{"formula": "Ca2IrSn2", "space_group": "C2/m", "property": "optical response and colour of a metal", "method": {"name": "r²SCAN", "program": "dft", "known_error": "In our tests on 21 metals, its reflectance near 633 nm missed the measured one by 4 percentage points in the median, but by 19 to 28 in copper, TiN and AuAl₂, and in an earlier test by 38 in VN."}, "notes": ["The spectrum is that of independent particles, without local fields or spin–orbit coupling. The free electrons' damping isn't calculated, but taken as 0.1 eV. The transitions between bands are smeared by 0.1 eV, and their lifetimes, which would smooth peaks and dips, are left out.", "A reflectance is a flat surface's at normal incidence, and the colour is that of its mirror reflection in daylight. They and ε are means over polarisations. The film is free-standing and has that mean ε, and the sunlight is AM1.5G. The sphere is far smaller than the wavelength, and a value for a range is a mean over photon energy. The dip is the lowest clear local minimum from 390 to 750 nm, and its place is only rough.", "The lowest plasmon is taken as the first energy at which ε₁ rises through zero with an ε₂ under 2, or under 5 if that zero is sharp. The strongest peak of energy loss can lie far higher. Over 8 eV ε₁ often grazes zero, so the plasmon can be many eV wide, and another zero could have counted. Its energy hasn't been tested against measurement."], "values": {"unscreened_plasma_energy_of_free_electrons_eV": 3.36, "least_unscreened_plasma_energy_over_polarisations_eV": 2.28, "polarisation_of_plasmon_and_onset": "in the direction in which the crystal conducts best", "lowest_plasmon_eV": 13.17, "interband_onset_eV": null, "reflectance_percent": {"450 nm": 46, "550 nm": 42, "633 nm": 43, "650 nm": 43}, "permittivity_at_633_nm": {"ε1": 2.7, "ε2": 12}, "dip_in_reflectance": {"wavelength_nm": 540, "reflectance_percent": 42}, "interband_ε2": {"0.5 eV": 34, "0.75 eV": 23, "1 eV": 20, "1.25 eV": 15, "1.5 eV": 14, "2 eV": 12, "3 eV": 8.9, "5 eV": 6.6}, "colour_CIELAB": {"L*": 71, "a*": 2, "b*": -3, "C*": 4}, "sunlight_absorbed_by_an_opaque_piece_percent": 50, "daylight_through_a_10_nm_film_percent": 34, "width_of_hyperbolic_range_eV": 0.0, "absorption_of_a_small_sphere_in_water_um2_per_um3": {"400 to 700 nm": 20, "700 to 1350 nm": 8.1}, "mean_interband_ε2_from_800_to_2500_nm": 20}, "structure": {"cell": {"a": 11.152, "b": 4.575, "c": 11.128, "beta": 116.39}, "sites": [["Ca", "4i", 0.0042, 0, 0.1688], ["Ca", "4i", 0.1871, 0, 0.6172], ["Ir", "4i", 0.2818, 0, 0.1631], ["Sn", "4i", 0.3336, 0, 0.9442], ["Sn", "4i", 0.4814, 0, 0.622]], "relaxed_in": "r²SCAN", "starting_structure": "a calculated one from the Open Quantum Materials Database"}, "ground_state": {"method": "r²SCAN", "program": "dft", "energy_above_hull_meV_per_atom": 2, "magnetic_order": "none"}, "notes_on_the_results": {"notes": ["The free electrons' plasma energy is 3.36 eV (4.4 along b, 3.1 nearly perpendicular to the ab plane and 2.3 at 7° from a). The plasmon is given for light polarised in the direction in which the crystal conducts best. That polarisation's ε₁ first rises through zero at 1.96 eV, but with an ε₂ of 9.7 that is too damped to count as a plasmon. The lowest zero that is sharp, or has little loss, is the plasmon at 13.17 eV.", "For light polarised in the direction in which the crystal conducts best, the ε₂ of the transitions between bands is already over 1 at 0.3 eV, the lowest energy that is looked at, so no onset is given. A clear window, in which it stays under 1 just above the plasmon, is looked for only where the plasmon lies under 5 eV.", "At 633 nm, depending on the polarisation, the reflectance runs from 40 to 46%, a contrast of 6 points.", "The absorption of a small sphere of it in water has no strong, clear peak between 0.5 and 5 eV, but rises to 67 μm² per μm³ by 5 eV. The sphere's plasmon needs ε₁ near −3.5 and a small ε₂.", "From 2.41 eV to 6.21 eV, ε₁ is negative for one polarisation and positive for another, and that is the widest of several such stretches. But to count as hyperbolic it has to be larger in size than ε₂ in both, and no such range is 0.05 eV wide. Within that stretch it comes nearest at 3.35 eV, where ε is −2.4 + 7.8i at 7° from c and 2.4 + 7.9i nearly perpendicular to the bc plane."]}, "run_times": {"this_property": ["r²SCAN single point with independent-particle optics (10 atoms, 288 k-points, 144-point k-mesh for the optics, 168 bands, k·p interpolation between the k-points): 63 s on 16 vCPUs (AMD EPYC)."]}}